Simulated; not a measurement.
{"material": "amorphous Hf₀.₈Si₀.₂O₁.₇₁N₀.₁₉ on GaN", "family": "amorphous insulators on GaN and silicon carbide", "design": {"channel": "GaN", "host": "Hf", "guest": "Si", "share": 0.2, "nitrogen": 0.1}, "what": "one periodic stack of amorphous Hf₀.₈Si₀.₂O₁.₇₁N₀.₁₉ and GaN(0001), with two interfaces", "formula": "Ga120Hf30H18N128O73Si8", "method": "Quenched from the melt with the learned potential PET-MAD, and partly relaxed in r²SCAN with the channel's inner planes held. The barriers use this stack's line-up, HSE06 edges for the channel, and dielectric-dependent PBE0 edges for the vibrating glass. The channel is two mirrored halves, whose backs are capped with hydrogen and face each other across a gap.", "check_against_measurements": {"summary": "Barriers for holes were compared with 18 photoemission values from three groups, mostly of simple oxides on GaN. A change of insulator within one group's values was 0.63 eV off, against 1.03 eV for predicting no change, but among the metal oxides alone it was hardly better than predicting no change. Barriers for electrons failed the same check (1.6 eV off, no better than no change), and oxynitrides, the interface's own dipole and the other properties are unchecked.", "properties": {"barrier for holes": {"bar": "missed, with an error in a change of 0.63 eV, where 0.5 was allowed and predicting no change gives 1.03", "least_change_taken_as_resolved": "0.65 eV"}}, "failed": {"barrier for electrons": "an error in a change of 1.63 eV, against a bar of 0.50 and 1.60 for predicting no change"}}, "known_limit": "Against 12 measured cases on GaN and SiC, ten of this method's conduction edges were within about 0.8 eV, as often high as low. MgO's was about 3 eV too low, and that of an oxide of Al and Ti 1.5 eV too high. So a change in the barrier for electrons between insulators was no better than predicting none.", "caveats": ["By our own rule, a cell is partly crystallised if its cations' strongest Bragg peak is over half a perfect crystal's. Glassy ones have 0.15 to 0.4 of it, and some lie between.", "The hybrid's gaps of these glasses can miss those of real films by about 2 eV either way. Silica's is 9.9 eV against a measured 8.9 (Afanas'ev and Stesmans, 2000), and MgO's barriers on GaN are 2.3 eV for holes and 0.1 for electrons, against a measured 1.2 and 2.8 (Supardan and colleagues, 2019)."], "against_photoemission": "This very pair wasn't compared. In the check's HfO₂ on GaN, the barrier for holes is 0.31 eV above the median of 2 series of measurements (whose values span 1.3 eV). Nitrogen moves the valence edge, and this design may miss by another amount.", "quench_ps": 13.8, "partly_crystallised": false, "strongest_bragg_peak_of_the_cations": 0.269, "barriers_ev": {"electrons": 2.183, "holes": 0.462}, "r2scan_gap_at_one_k_point_ev": 1.737, "largest_force_left_ev_angstrom": 0.055, "structure_from_learned_potential": {"lattice_angstrom": [[9.567, 5.524, 0.0], [-9.567, 5.524, 0.0], [0.0, 0.0, 44.559]], "sites_fractional": [["Ga", 0.9972, 0.4982, 0.632], ["Ga", 0.1736, 0.8503, 0.6336], ["Ga", 0.0011, 0.0084, 0.6288], ["Ga", 0.1663, 0.337, 0.6258], ["Ga", 0.3384, 0.6669, 0.6322], ["Ga", 0.3364, 0.1799, 0.6289], ["Ga", 0.5064, 0.5065, 0.629], ["Ga", 0.669, 0.8387, 0.6278], ["Ga", 0.4994, 0.0015, 0.6321], ["Ga", 0.6622, 0.3312, 0.6278], ["Ga", 0.8378, 0.6724, 0.6266], ["Ga", 0.8314, 0.1707, 0.6245], ["N", 0.1684, 0.6726, 0.6196], ["N", 0.3368, 0.0097, 0.6166], ["N", 0.1668, 0.1701, 0.6137], ["N", 0.3394, 0.5043, 0.6148], ["N", 0.5004, 0.8355, 0.6161], ["N", 0.5026, 0.3409, 0.6141], ["N", 0.6708, 0.673, 0.6144], ["N", 0.8339, 0.0028, 0.6138], ["N", 0.6601, 0.1644, 0.6138], ["N", 0.8335, 0.5017, 0.616], ["N", 0.0048, 0.8408, 0.6157], ["N", 0.9978, 0.3391, 0.6132], ["Ga", 0.1671, 0.6677, 0.5733], ["Ga", 0.334, 0.001, 0.5723], ["Ga", 0.1668, 0.1667, 0.5705], ["Ga", 0.335, 0.5016, 0.5712], ["Ga", 0.4996, 0.8337, 0.5719], ["Ga", 0.5, 0.3342, 0.5707], ["Ga", 0.6667, 0.6672, 0.5706], ["Ga", 0.8336, 0.9997, 0.5704], ["Ga", 0.6643, 0.1653, 0.5706], ["Ga", 0.8339, 0.4996, 0.5714], ["Ga", 0.002, 0.8351, 0.5715], ["Ga", 0.9998, 0.3349, 0.5702], ["N", 0.0, 0.5, 0.557], ["N", 0.1667, 0.8333, 0.557], ["N", 0.0, 0.0, 0.557], ["N", 0.1667, 0.3333, 0.557], ["N", 0.3333, 0.6667, 0.557], ["N", 0.3333, 0.1667, 0.557], ["N", 0.5, 0.5, 0.557], ["N", 0.6667, 0.8333, 0.557], ["N", 0.5, 0.0, 0.557], ["N", 0.6667, 0.3333, 0.557], ["N", 0.8333, 0.6667, 0.557], ["N", 0.8333, 0.1667, 0.557], ["Ga", 0.0, 0.5, 0.5131], ["Ga", 0.1667, 0.8333, 0.5131], ["Ga", 0.0, 0.0, 0.5131], ["Ga", 0.1667, 0.3333, 0.5131], ["Ga", 0.3333, 0.6667, 0.5131], ["Ga", 0.3333, 0.1667, 0.5131], ["Ga", 0.5, 0.5, 0.5131], ["Ga", 0.6667, 0.8333, 0.5131], ["Ga", 0.5, 0.0, 0.5131], ["Ga", 0.6667, 0.3333, 0.5131], ["Ga", 0.8333, 0.6667, 0.5131], ["Ga", 0.8333, 0.1667, 0.5131], ["N", 0.1667, 0.6667, 0.4987], ["N", 0.3333, 1.0, 0.4987], ["N", 0.1667, 0.1667, 0.4987], ["N", 0.3333, 0.5, 0.4987], ["N", 0.5, 0.8333, 0.4987], ["N", 0.5, 0.3333, 0.4987], ["N", 0.6667, 0.6667, 0.4987], ["N", 0.8333, 1.0, 0.4987], ["N", 0.6667, 0.1667, 0.4987], ["N", 0.8333, 0.5, 0.4987], ["N", 0.0, 0.8333, 0.4987], ["N", 1.0, 0.3333, 0.4987], ["Ga", 0.1667, 0.6667, 0.4548], ["Ga", 0.3333, 1.0, 0.4548], ["Ga", 0.1667, 0.1667, 0.4548], ["Ga", 0.3333, 0.5, 0.4548], ["Ga", 0.5, 0.8333, 0.4548], ["Ga", 0.5, 0.3333, 0.4548], ["Ga", 0.6667, 0.6667, 0.4548], ["Ga", 0.8333, 1.0, 0.4548], ["Ga", 0.6667, 0.1667, 0.4548], ["Ga", 0.8333, 0.5, 0.4548], ["Ga", 0.0, 0.8333, 0.4548], ["Ga", 1.0, 0.3333, 0.4548], ["N", 0.0, 0.5, 0.4405], ["N", 0.1667, 0.8333, 0.4405], ["N", 0.0, 0.0, 0.4405], ["N", 0.1667, 0.3333, 0.4405], ["N", 0.3333, 0.6667, 0.4405], ["N", 0.3333, 0.1667, 0.4405], ["N", 0.5, 0.5, 0.4405], ["N", 0.6667, 0.8333, 0.4405], ["N", 0.5, 0.0, 0.4405], ["N", 0.6667, 0.3333, 0.4405], ["N", 0.8333, 0.6667, 0.4405], ["N", 0.8333, 0.1667, 0.4405], ["Ga", 0.0, 0.5, 0.3965], ["Ga", 0.1667, 0.8333, 0.3965], ["Ga", 0.0, 0.0, 0.3965], ["Ga", 0.1667, 0.3333, 0.3965], ["Ga", 0.3333, 0.6667, 0.3965], ["Ga", 0.3333, 0.1667, 0.3965], ["Ga", 0.5, 0.5, 0.3965], ["Ga", 0.6667, 0.8333, 0.3965], ["Ga", 0.5, 0.0, 0.3965], ["Ga", 0.6667, 0.3333, 0.3965], ["Ga", 0.8333, 0.6667, 0.3965], ["Ga", 0.8333, 0.1667, 0.3965], ["N", 0.1667, 0.6667, 0.3822], ["N", 0.3333, 1.0, 0.3822], ["N", 0.1667, 0.1667, 0.3822], ["N", 0.3333, 0.5, 0.3822], ["N", 0.5, 0.8333, 0.3822], ["N", 0.5, 0.3333, 0.3822], ["N", 0.6667, 0.6667, 0.3822], ["N", 0.8333, 1.0, 0.3822], ["N", 0.6667, 0.1667, 0.3822], ["N", 0.8333, 0.5, 0.3822], ["N", 0.0, 0.8333, 0.3822], ["N", 1.0, 0.3333, 0.3822], ["H", 0.3333, 1.0, 0.3593], ["H", 0.1667, 0.1667, 0.3593], ["H", 0.3333, 0.5, 0.3593], ["H", 0.5, 0.8333, 0.3593], ["H", 0.6667, 0.6667, 0.3593], ["H", 0.6667, 0.1667, 0.3593], ["H", 0.8333, 0.5, 0.3593], ["H", 0.0, 0.8333, 0.3593], ["H", 1.0, 0.3333, 0.3593], ["Ga", 0.9935, 0.4916, 0.0001], ["Ga", 0.1665, 0.8327, 0.9991], ["Ga", 0.9953, 0.9902, 0.9993], ["Ga", 0.1609, 0.3304, 0.0008], ["Ga", 0.3321, 0.6649, 0.0025], ["Ga", 0.3343, 0.1615, 0.9999], ["Ga", 0.4949, 0.4968, 0.9995], ["Ga", 0.6621, 0.8275, 0.0034], ["Ga", 0.5032, 0.9983, 0.0018], ["Ga", 0.6624, 0.3297, 0.9978], ["Ga", 0.8257, 0.6614, 0.0013], ["Ga", 0.8274, 0.1579, 0.9993], ["N", 0.1594, 0.6627, 0.0132], ["N", 0.3321, 0.9945, 0.0145], ["N", 0.1642, 0.1619, 0.0123], ["N", 0.328, 0.494, 0.0154], ["N", 0.4982, 0.8314, 0.0164], ["N", 0.4979, 0.3307, 0.0141], ["N", 0.6607, 0.6609, 0.0158], ["N", 0.8324, 0.9949, 0.0148], ["N", 0.6669, 0.1679, 0.0145], ["N", 0.8293, 0.4949, 0.0138], ["N", 0.998, 0.8255, 0.0145], ["N", 0.9939, 0.3271, 0.0149], ["Ga", 0.165, 0.6664, 0.0579], ["Ga", 0.3331, 0.9992, 0.0583], ["Ga", 0.1665, 0.1661, 0.0575], ["Ga", 0.3331, 0.4989, 0.0586], ["Ga", 0.4999, 0.8334, 0.0594], ["Ga", 0.5005, 0.3334, 0.0578], ["Ga", 0.6657, 0.6654, 0.059], ["Ga", 0.8339, 0.0001, 0.0584], ["Ga", 0.6674, 0.1679, 0.0581], ["Ga", 0.8325, 0.4988, 0.0579], ["Ga", 0.0, 0.8322, 0.0582], ["Ga", 0.9991, 0.3325, 0.0584], ["N", 0.0, 0.5, 0.0726], ["N", 0.1667, 0.8333, 0.0726], ["N", 0.0, 0.0, 0.0726], ["N", 0.1667, 0.3333, 0.0726], ["N", 0.3333, 0.6667, 0.0726], ["N", 0.3333, 0.1667, 0.0726], ["N", 0.5, 0.5, 0.0726], ["N", 0.6667, 0.8333, 0.0726], ["N", 0.5, 0.0, 0.0726], ["N", 0.6667, 0.3333, 0.0726], ["N", 0.8333, 0.6667, 0.0726], ["N", 0.8333, 0.1667, 0.0726], ["Ga", 0.0, 0.5, 0.1166], ["Ga", 0.1667, 0.8333, 0.1166], ["Ga", 0.0, 0.0, 0.1166], ["Ga", 0.1667, 0.3333, 0.1166], ["Ga", 0.3333, 0.6667, 0.1166], ["Ga", 0.3333, 0.1667, 0.1166], ["Ga", 0.5, 0.5, 0.1166], ["Ga", 0.6667, 0.8333, 0.1166], ["Ga", 0.5, 0.0, 0.1166], ["Ga", 0.6667, 0.3333, 0.1166], ["Ga", 0.8333, 0.6667, 0.1166], ["Ga", 0.8333, 0.1667, 0.1166], ["N", 0.1667, 0.6667, 0.1309], ["N", 0.3333, 1.0, 0.1309], ["N", 0.1667, 0.1667, 0.1309], ["N", 0.3333, 0.5, 0.1309], ["N", 0.5, 0.8333, 0.1309], ["N", 0.5, 0.3333, 0.1309], ["N", 0.6667, 0.6667, 0.1309], ["N", 0.8333, 1.0, 0.1309], ["N", 0.6667, 0.1667, 0.1309], ["N", 0.8333, 0.5, 0.1309], ["N", 0.0, 0.8333, 0.1309], ["N", 1.0, 0.3333, 0.1309], ["Ga", 0.1667, 0.6667, 0.1749], ["Ga", 0.3333, 1.0, 0.1749], ["Ga", 0.1667, 0.1667, 0.1749], ["Ga", 0.3333, 0.5, 0.1749], ["Ga", 0.5, 0.8333, 0.1749], ["Ga", 0.5, 0.3333, 0.1749], ["Ga", 0.6667, 0.6667, 0.1749], ["Ga", 0.8333, 1.0, 0.1749], ["Ga", 0.6667, 0.1667, 0.1749], ["Ga", 0.8333, 0.5, 0.1749], ["Ga", 0.0, 0.8333, 0.1749], ["Ga", 1.0, 0.3333, 0.1749], ["N", 0.0, 0.5, 0.1892], ["N", 0.1667, 0.8333, 0.1892], ["N", 0.0, 0.0, 0.1892], ["N", 0.1667, 0.3333, 0.1892], ["N", 0.3333, 0.6667, 0.1892], ["N", 0.3333, 0.1667, 0.1892], ["N", 0.5, 0.5, 0.1892], ["N", 0.6667, 0.8333, 0.1892], ["N", 0.5, 0.0, 0.1892], ["N", 0.6667, 0.3333, 0.1892], ["N", 0.8333, 0.6667, 0.1892], ["N", 0.8333, 0.1667, 0.1892], ["Ga", 0.0, 0.5, 0.2331], ["Ga", 0.1667, 0.8333, 0.2331], ["Ga", 0.0, 0.0, 0.2331], ["Ga", 0.1667, 0.3333, 0.2331], ["Ga", 0.3333, 0.6667, 0.2331], ["Ga", 0.3333, 0.1667, 0.2331], ["Ga", 0.5, 0.5, 0.2331], ["Ga", 0.6667, 0.8333, 0.2331], ["Ga", 0.5, 0.0, 0.2331], ["Ga", 0.6667, 0.3333, 0.2331], ["Ga", 0.8333, 0.6667, 0.2331], ["Ga", 0.8333, 0.1667, 0.2331], ["N", 0.1667, 0.6667, 0.2475], ["N", 0.3333, 1.0, 0.2475], ["N", 0.1667, 0.1667, 0.2475], ["N", 0.3333, 0.5, 0.2475], ["N", 0.5, 0.8333, 0.2475], ["N", 0.5, 0.3333, 0.2475], ["N", 0.6667, 0.6667, 0.2475], ["N", 0.8333, 1.0, 0.2475], ["N", 0.6667, 0.1667, 0.2475], ["N", 0.8333, 0.5, 0.2475], ["N", 0.0, 0.8333, 0.2475], ["N", 1.0, 0.3333, 0.2475], ["H", 0.3333, 1.0, 0.2704], ["H", 0.1667, 0.1667, 0.2704], ["H", 0.3333, 0.5, 0.2704], ["H", 0.5, 0.8333, 0.2704], ["H", 0.6667, 0.6667, 0.2704], ["H", 0.6667, 0.1667, 0.2704], ["H", 0.8333, 0.5, 0.2704], ["H", 0.0, 0.8333, 0.2704], ["H", 1.0, 0.3333, 0.2704], ["N", 0.1657, 0.8853, 0.6765], ["Si", 0.7009, 0.687, 0.6834], ["O", 0.5142, 0.9237, 0.9092], ["O", 0.9282, 0.942, 0.8421], ["O", 0.4879, 0.6607, 0.9112], ["O", 0.001, 0.4989, 0.7521], ["O", 0.6655, 0.0671, 0.8091], ["O", 0.7155, 0.7138, 0.7187], ["N", 0.9573, 0.6997, 0.7368], ["O", 0.6286, 0.2916, 0.6681], ["O", 0.7593, 0.1138, 0.868], ["O", 0.655, 0.8189, 0.9614], ["O", 0.8057, 0.1596, 0.6652], ["Hf", 0.4742, 0.3231, 0.9332], ["O", 0.9713, 0.0242, 0.7245], ["Hf", 0.6848, 0.9726, 0.9336], ["O", 0.7036, 0.1089, 0.7171], ["O", 0.7074, 0.8343, 0.6706], ["Hf", 0.6769, 0.0746, 0.7651], ["O", 0.3966, 0.1315, 0.7088], ["O", 0.6507, 0.4875, 0.9083], ["Si", 0.9715, 0.3051, 0.9451], ["O", 0.1885, 0.8751, 0.9546], ["O", 0.0678, 0.878, 0.7951], ["Hf", 0.173, 0.0729, 0.6978], ["Hf", 0.1497, 0.7242, 0.817], ["Hf", 0.3667, 0.9357, 0.7086], ["O", 0.9678, 0.2547, 0.8216], ["O", 0.8436, 0.689, 0.6704], ["O", 0.3296, 0.6645, 0.9626], ["O", 0.2153, 0.769, 0.7729], ["Hf", 0.8764, 0.7226, 0.8182], ["Hf", 0.7736, 0.5143, 0.762], ["O", 0.7386, 0.3263, 0.7744], ["Hf", 0.9267, 0.3011, 0.8665], ["O", 0.7852, 0.6336, 0.9605], ["O", 0.102, 0.2676, 0.8646], ["Si", 0.2693, 0.4865, 0.797], ["O", 0.0426, 0.7702, 0.8524], ["Hf", 0.0159, 0.6921, 0.6928], ["N", 0.9662, 0.7261, 0.9175], ["Hf", 0.313, 0.3612, 0.8656], ["O", 0.2762, 0.3593, 0.8161], ["Hf", 0.3107, 0.523, 0.935], ["O", 0.3803, 0.5588, 0.8588], ["O", 0.4382, 0.5852, 0.7903], ["Si", 0.625, 0.0478, 0.8444], ["Hf", 0.305, 0.0076, 0.7779], ["O", 0.1318, 0.3523, 0.9588], ["Hf", 0.0723, 0.2324, 0.7476], ["O", 0.1785, 0.973, 0.7397], ["Hf", 0.9182, 0.8516, 0.8825], ["O", 0.6574, 0.3459, 0.9556], ["O", 0.5428, 0.1344, 0.8515], ["Hf", 0.4626, 0.3431, 0.7033], ["O", 0.4418, 0.7351, 0.7282], ["O", 0.1984, 0.4052, 0.7666], ["O", 0.2352, 0.1401, 0.8488], ["O", 0.986, 0.9395, 0.9601], ["Hf", 0.6474, 0.6625, 0.9336], ["O", 0.9541, 0.4446, 0.9571], ["O", 0.2728, 0.8861, 0.8924], ["O", 0.3278, 0.2378, 0.6681], ["Si", 0.0927, 0.6679, 0.7495], ["Hf", 0.3865, 0.9895, 0.9307], ["N", 0.8938, 0.4777, 0.8888], ["Hf", 0.3418, 0.047, 0.8613], ["O", 0.4582, 0.0031, 0.7535], ["O", 0.3674, 0.1524, 0.9592], ["O", 0.8231, 0.3687, 0.8363], ["O", 0.689, 0.4063, 0.7196], ["O", 0.6783, 0.8988, 0.7582], ["Hf", 0.8305, 0.0397, 0.6944], ["O", 0.5776, 0.4898, 0.7616], ["O", 0.5311, 0.0012, 0.9608], ["Si", 0.0754, 0.4058, 0.6894], ["O", 0.1968, 0.5019, 0.7126], ["Hf", 0.4016, 0.7311, 0.8778], ["O", 0.2212, 0.6095, 0.9076], ["O", 0.6925, 0.5113, 0.813], ["O", 0.7817, 0.6592, 0.8604], ["O", 0.7917, 0.7432, 0.7787], ["Si", 0.3618, 0.6017, 0.7056], ["Hf", 0.712, 0.4496, 0.858], ["O", 0.4409, 0.5169, 0.7171], ["O", 0.0553, 0.0982, 0.781], ["O", 0.5264, 0.8816, 0.8501], ["Hf", 0.7636, 0.2978, 0.6968], ["O", 0.4, 0.2082, 0.7876], ["Hf", 0.9257, 0.383, 0.7947], ["O", 0.9732, 0.2619, 0.7087], ["Si", 0.0577, 0.8844, 0.9366], ["O", 0.1503, 0.3648, 0.6646], ["O", 0.1891, 0.7273, 0.7177], ["O", 0.0903, 0.9837, 0.9065], ["Hf", 0.4822, 0.4013, 0.8019], ["O", 0.2464, 0.2487, 0.7222], ["O", 0.8905, 0.2116, 0.7653], ["O", 0.5754, 0.5343, 0.6702], ["Hf", 0.8283, 0.5075, 0.9311], ["O", 0.4986, 0.3707, 0.8496], ["N", 0.8366, 0.1509, 0.9568], ["Hf", 0.0873, 0.6694, 0.8885], ["O", 0.4354, 0.1558, 0.9039], ["O", 0.3067, 0.9392, 0.8208], ["Hf", 0.9723, 0.8888, 0.7576], ["O", 0.3815, 0.6539, 0.6714], ["O", 0.2198, 0.6827, 0.8545], ["Hf", 0.0637, 0.1375, 0.8269], ["O", 0.1619, 0.5376, 0.8076], ["N", 0.9726, 0.4782, 0.6774], ["O", 0.7698, 0.859, 0.9083], ["N", 0.479, 0.4956, 0.9571], ["O", 0.9813, 0.3034, 0.9099], ["N", 0.9469, 0.598, 0.7999], ["Hf", 0.5752, 0.6894, 0.7524], ["O", 0.0024, 0.0448, 0.6699], ["O", 0.4686, 0.958, 0.6724], ["O", 0.3326, 0.3575, 0.9098]]}, "structure_after_r2scan": {"lattice_angstrom": [[9.567, 5.524, 0.0], [-9.567, 5.524, 0.0], [0.0, 0.0, 44.559]], "sites_fractional": [["Ga", 0.9987, 0.4979, 0.6322], ["Ga", 0.1753, 0.8511, 0.6339], ["Ga", 0.0024, 0.0085, 0.6292], ["Ga", 0.1681, 0.3371, 0.6262], ["Ga", 0.3401, 0.6672, 0.6323], ["Ga", 0.3382, 0.1799, 0.6292], ["Ga", 0.5078, 0.5064, 0.6293], ["Ga", 0.6703, 0.8386, 0.628], ["Ga", 0.5009, 0.0016, 0.6324], ["Ga", 0.6639, 0.3311, 0.6281], ["Ga", 0.8392, 0.6723, 0.6269], ["Ga", 0.8328, 0.1704, 0.625], ["N", 0.1701, 0.6727, 0.6196], ["N", 0.3386, 0.0101, 0.6167], ["N", 0.1685, 0.1704, 0.6139], ["N", 0.3408, 0.5043, 0.6149], ["N", 0.502, 0.8357, 0.6161], ["N", 0.5043, 0.3412, 0.6142], ["N", 0.6722, 0.673, 0.6144], ["N", 0.8351, 0.0028, 0.6139], ["N", 0.6618, 0.1645, 0.6139], ["N", 0.835, 0.5018, 0.616], ["N", 0.0058, 0.841, 0.6157], ["N", 0.9995, 0.3388, 0.6134], ["Ga", 0.1673, 0.6679, 0.5735], ["Ga", 0.3342, 0.0011, 0.5725], ["Ga", 0.167, 0.1668, 0.5708], ["Ga", 0.3352, 0.5015, 0.5714], ["Ga", 0.4998, 0.8339, 0.5721], ["Ga", 0.5001, 0.3342, 0.571], ["Ga", 0.6669, 0.6672, 0.5708], ["Ga", 0.8338, 0.9998, 0.5706], ["Ga", 0.6644, 0.1653, 0.5709], ["Ga", 0.834, 0.4996, 0.5716], ["Ga", 0.0022, 0.8352, 0.5717], ["Ga", 1.0, 0.3349, 0.5704], ["N", 0.0, 0.5, 0.557], ["N", 0.1667, 0.8333, 0.557], ["N", 0.0, 0.0, 0.557], ["N", 0.1667, 0.3333, 0.557], ["N", 0.3333, 0.6667, 0.557], ["N", 0.3333, 0.1667, 0.557], ["N", 0.5, 0.5, 0.557], ["N", 0.6667, 0.8333, 0.557], ["N", 0.5, 0.0, 0.557], ["N", 0.6667, 0.3333, 0.557], ["N", 0.8333, 0.6667, 0.557], ["N", 0.8333, 0.1667, 0.557], ["Ga", 0.0, 0.5, 0.5131], ["Ga", 0.1667, 0.8333, 0.5131], ["Ga", 0.0, 0.0, 0.5131], ["Ga", 0.1667, 0.3333, 0.5131], ["Ga", 0.3333, 0.6667, 0.5131], ["Ga", 0.3333, 0.1667, 0.5131], ["Ga", 0.5, 0.5, 0.5131], ["Ga", 0.6667, 0.8333, 0.5131], ["Ga", 0.5, 0.0, 0.5131], ["Ga", 0.6667, 0.3333, 0.5131], ["Ga", 0.8333, 0.6667, 0.5131], ["Ga", 0.8333, 0.1667, 0.5131], ["N", 0.1667, 0.6667, 0.4987], ["N", 0.3333, 1.0, 0.4987], ["N", 0.1667, 0.1667, 0.4987], ["N", 0.3333, 0.5, 0.4987], ["N", 0.5, 0.8333, 0.4987], ["N", 0.5, 0.3333, 0.4987], ["N", 0.6667, 0.6667, 0.4987], ["N", 0.8333, 1.0, 0.4987], ["N", 0.6667, 0.1667, 0.4987], ["N", 0.8333, 0.5, 0.4987], ["N", 0.0, 0.8333, 0.4987], ["N", 1.0, 0.3333, 0.4987], ["Ga", 0.1667, 0.6667, 0.4548], ["Ga", 0.3333, 1.0, 0.4548], ["Ga", 0.1667, 0.1667, 0.4548], ["Ga", 0.3333, 0.5, 0.4548], ["Ga", 0.5, 0.8333, 0.4548], ["Ga", 0.5, 0.3333, 0.4548], ["Ga", 0.6667, 0.6667, 0.4548], ["Ga", 0.8333, 1.0, 0.4548], ["Ga", 0.6667, 0.1667, 0.4548], ["Ga", 0.8333, 0.5, 0.4548], ["Ga", 0.0, 0.8333, 0.4548], ["Ga", 1.0, 0.3333, 0.4548], ["N", 0.0, 0.5, 0.4405], ["N", 0.1667, 0.8333, 0.4405], ["N", 0.0, 0.0, 0.4405], ["N", 0.1667, 0.3333, 0.4405], ["N", 0.3333, 0.6667, 0.4405], ["N", 0.3333, 0.1667, 0.4405], ["N", 0.5, 0.5, 0.4405], ["N", 0.6667, 0.8333, 0.4405], ["N", 0.5, 0.0, 0.4405], ["N", 0.6667, 0.3333, 0.4405], ["N", 0.8333, 0.6667, 0.4405], ["N", 0.8333, 0.1667, 0.4405], ["Ga", 0.0, 0.5, 0.3965], ["Ga", 0.1667, 0.8333, 0.3965], ["Ga", 0.0, 0.0, 0.3965], ["Ga", 0.1667, 0.3333, 0.3965], ["Ga", 0.3333, 0.6667, 0.3965], ["Ga", 0.3333, 0.1667, 0.3965], ["Ga", 0.5, 0.5, 0.3965], ["Ga", 0.6667, 0.8333, 0.3965], ["Ga", 0.5, 0.0, 0.3965], ["Ga", 0.6667, 0.3333, 0.3965], ["Ga", 0.8333, 0.6667, 0.3965], ["Ga", 0.8333, 0.1667, 0.3965], ["N", 0.1667, 0.6667, 0.3822], ["N", 0.3333, 1.0, 0.3822], ["N", 0.1667, 0.1667, 0.3822], ["N", 0.3333, 0.5, 0.3822], ["N", 0.5, 0.8333, 0.3822], ["N", 0.5, 0.3333, 0.3822], ["N", 0.6667, 0.6667, 0.3822], ["N", 0.8333, 1.0, 0.3822], ["N", 0.6667, 0.1667, 0.3822], ["N", 0.8333, 0.5, 0.3822], ["N", 0.0, 0.8333, 0.3822], ["N", 1.0, 0.3333, 0.3822], ["H", 0.3333, 1.0, 0.3593], ["H", 0.1667, 0.1667, 0.3593], ["H", 0.3333, 0.5, 0.3593], ["H", 0.5, 0.8333, 0.3593], ["H", 0.6667, 0.6667, 0.3593], ["H", 0.6667, 0.1667, 0.3593], ["H", 0.8333, 0.5, 0.3593], ["H", 0.0, 0.8333, 0.3593], ["H", 1.0, 0.3333, 0.3593], ["Ga", 0.9942, 0.4915, 0.0], ["Ga", 0.1671, 0.8331, 0.9991], ["Ga", 0.9958, 0.9902, 0.9993], ["Ga", 0.1617, 0.3306, 0.0009], ["Ga", 0.3326, 0.6643, 0.0024], ["Ga", 0.3353, 0.1617, 0.9998], ["Ga", 0.4955, 0.4965, 0.9992], ["Ga", 0.6629, 0.8277, 0.0029], ["Ga", 0.5039, 0.9984, 0.0014], ["Ga", 0.6633, 0.33, 0.9978], ["Ga", 0.8268, 0.6614, 0.0011], ["Ga", 0.828, 0.158, 0.9991], ["N", 0.1602, 0.6629, 0.0132], ["N", 0.3332, 0.9946, 0.0144], ["N", 0.1649, 0.1619, 0.0123], ["N", 0.3286, 0.4939, 0.0154], ["N", 0.4989, 0.8313, 0.0162], ["N", 0.4988, 0.3307, 0.0142], ["N", 0.6618, 0.6614, 0.0156], ["N", 0.8329, 0.9949, 0.0147], ["N", 0.6675, 0.1678, 0.0144], ["N", 0.8303, 0.4951, 0.0139], ["N", 0.9989, 0.8257, 0.0146], ["N", 0.9946, 0.3272, 0.0149], ["Ga", 0.1651, 0.6664, 0.0578], ["Ga", 0.3333, 0.9992, 0.0582], ["Ga", 0.1666, 0.1661, 0.0574], ["Ga", 0.3332, 0.4989, 0.0585], ["Ga", 0.5, 0.8335, 0.0592], ["Ga", 0.5006, 0.3335, 0.0577], ["Ga", 0.6657, 0.6656, 0.0588], ["Ga", 0.8338, 0.0001, 0.0582], ["Ga", 0.6674, 0.1679, 0.0579], ["Ga", 0.8325, 0.4988, 0.0578], ["Ga", 0.0, 0.8321, 0.0582], ["Ga", 0.999, 0.3325, 0.0583], ["N", 0.0, 0.5, 0.0726], ["N", 0.1667, 0.8333, 0.0726], ["N", 0.0, 0.0, 0.0726], ["N", 0.1667, 0.3333, 0.0726], ["N", 0.3333, 0.6667, 0.0726], ["N", 0.3333, 0.1667, 0.0726], ["N", 0.5, 0.5, 0.0726], ["N", 0.6667, 0.8333, 0.0726], ["N", 0.5, 0.0, 0.0726], ["N", 0.6667, 0.3333, 0.0726], ["N", 0.8333, 0.6667, 0.0726], ["N", 0.8333, 0.1667, 0.0726], ["Ga", 0.0, 0.5, 0.1166], ["Ga", 0.1667, 0.8333, 0.1166], ["Ga", 0.0, 0.0, 0.1166], ["Ga", 0.1667, 0.3333, 0.1166], ["Ga", 0.3333, 0.6667, 0.1166], ["Ga", 0.3333, 0.1667, 0.1166], ["Ga", 0.5, 0.5, 0.1166], ["Ga", 0.6667, 0.8333, 0.1166], ["Ga", 0.5, 0.0, 0.1166], ["Ga", 0.6667, 0.3333, 0.1166], ["Ga", 0.8333, 0.6667, 0.1166], ["Ga", 0.8333, 0.1667, 0.1166], ["N", 0.1667, 0.6667, 0.1309], ["N", 0.3333, 1.0, 0.1309], ["N", 0.1667, 0.1667, 0.1309], ["N", 0.3333, 0.5, 0.1309], ["N", 0.5, 0.8333, 0.1309], ["N", 0.5, 0.3333, 0.1309], ["N", 0.6667, 0.6667, 0.1309], ["N", 0.8333, 1.0, 0.1309], ["N", 0.6667, 0.1667, 0.1309], ["N", 0.8333, 0.5, 0.1309], ["N", 0.0, 0.8333, 0.1309], ["N", 1.0, 0.3333, 0.1309], ["Ga", 0.1667, 0.6667, 0.1749], ["Ga", 0.3333, 1.0, 0.1749], ["Ga", 0.1667, 0.1667, 0.1749], ["Ga", 0.3333, 0.5, 0.1749], ["Ga", 0.5, 0.8333, 0.1749], ["Ga", 0.5, 0.3333, 0.1749], ["Ga", 0.6667, 0.6667, 0.1749], ["Ga", 0.8333, 1.0, 0.1749], ["Ga", 0.6667, 0.1667, 0.1749], ["Ga", 0.8333, 0.5, 0.1749], ["Ga", 0.0, 0.8333, 0.1749], ["Ga", 1.0, 0.3333, 0.1749], ["N", 0.0, 0.5, 0.1892], ["N", 0.1667, 0.8333, 0.1892], ["N", 0.0, 0.0, 0.1892], ["N", 0.1667, 0.3333, 0.1892], ["N", 0.3333, 0.6667, 0.1892], ["N", 0.3333, 0.1667, 0.1892], ["N", 0.5, 0.5, 0.1892], ["N", 0.6667, 0.8333, 0.1892], ["N", 0.5, 0.0, 0.1892], ["N", 0.6667, 0.3333, 0.1892], ["N", 0.8333, 0.6667, 0.1892], ["N", 0.8333, 0.1667, 0.1892], ["Ga", 0.0, 0.5, 0.2331], ["Ga", 0.1667, 0.8333, 0.2331], ["Ga", 0.0, 0.0, 0.2331], ["Ga", 0.1667, 0.3333, 0.2331], ["Ga", 0.3333, 0.6667, 0.2331], ["Ga", 0.3333, 0.1667, 0.2331], ["Ga", 0.5, 0.5, 0.2331], ["Ga", 0.6667, 0.8333, 0.2331], ["Ga", 0.5, 0.0, 0.2331], ["Ga", 0.6667, 0.3333, 0.2331], ["Ga", 0.8333, 0.6667, 0.2331], ["Ga", 0.8333, 0.1667, 0.2331], ["N", 0.1667, 0.6667, 0.2475], ["N", 0.3333, 1.0, 0.2475], ["N", 0.1667, 0.1667, 0.2475], ["N", 0.3333, 0.5, 0.2475], ["N", 0.5, 0.8333, 0.2475], ["N", 0.5, 0.3333, 0.2475], ["N", 0.6667, 0.6667, 0.2475], ["N", 0.8333, 1.0, 0.2475], ["N", 0.6667, 0.1667, 0.2475], ["N", 0.8333, 0.5, 0.2475], ["N", 0.0, 0.8333, 0.2475], ["N", 1.0, 0.3333, 0.2475], ["H", 0.3333, 1.0, 0.2704], ["H", 0.1667, 0.1667, 0.2704], ["H", 0.3333, 0.5, 0.2704], ["H", 0.5, 0.8333, 0.2704], ["H", 0.6667, 0.6667, 0.2704], ["H", 0.6667, 0.1667, 0.2704], ["H", 0.8333, 0.5, 0.2704], ["H", 0.0, 0.8333, 0.2704], ["H", 1.0, 0.3333, 0.2704], ["N", 0.1684, 0.8864, 0.6767], ["Si", 0.7038, 0.687, 0.6833], ["O", 0.5137, 0.9214, 0.909], ["O", 0.9316, 0.942, 0.8418], ["O", 0.4893, 0.6599, 0.9112], ["O", 0.004, 0.4972, 0.7522], ["O", 0.6705, 0.0698, 0.8096], ["O", 0.7181, 0.7138, 0.7186], ["N", 0.9607, 0.6991, 0.7369], ["O", 0.6343, 0.2929, 0.6683], ["O", 0.7625, 0.1133, 0.8688], ["O", 0.6563, 0.8194, 0.9611], ["O", 0.8056, 0.1566, 0.6654], ["Hf", 0.4755, 0.3224, 0.933], ["O", 0.973, 0.0252, 0.7247], ["Hf", 0.6859, 0.9723, 0.933], ["O", 0.7056, 0.1071, 0.7175], ["O", 0.7092, 0.8334, 0.6704], ["Hf", 0.678, 0.0715, 0.7656], ["O", 0.4013, 0.1327, 0.7096], ["O", 0.6524, 0.4853, 0.9084], ["Si", 0.9729, 0.3045, 0.9452], ["O", 0.1895, 0.8751, 0.9551], ["O", 0.0697, 0.8779, 0.795], ["Hf", 0.1757, 0.0754, 0.6982], ["Hf", 0.1524, 0.7247, 0.8169], ["Hf", 0.3683, 0.9361, 0.709], ["O", 0.9711, 0.2549, 0.8218], ["O", 0.8469, 0.6893, 0.6704], ["O", 0.3298, 0.6601, 0.9626], ["O", 0.2166, 0.7687, 0.7728], ["Hf", 0.8777, 0.7221, 0.8182], ["Hf", 0.7764, 0.5154, 0.7624], ["O", 0.741, 0.3273, 0.7745], ["Hf", 0.9297, 0.3013, 0.8667], ["O", 0.7866, 0.6334, 0.9606], ["O", 0.1052, 0.2684, 0.8648], ["Si", 0.2711, 0.4858, 0.7974], ["O", 0.0451, 0.7708, 0.8522], ["Hf", 0.0194, 0.6927, 0.6932], ["N", 0.9693, 0.7246, 0.9177], ["Hf", 0.3151, 0.3587, 0.8656], ["O", 0.278, 0.3577, 0.8161], ["Hf", 0.3104, 0.5207, 0.9344], ["O", 0.3835, 0.5569, 0.8584], ["O", 0.4397, 0.5833, 0.7902], ["Si", 0.6289, 0.0465, 0.8448], ["Hf", 0.3069, 0.0072, 0.7781], ["O", 0.1329, 0.3508, 0.9591], ["Hf", 0.0733, 0.2321, 0.748], ["O", 0.1811, 0.9725, 0.7394], ["Hf", 0.921, 0.8523, 0.8821], ["O", 0.6582, 0.3454, 0.9559], ["O", 0.5445, 0.1299, 0.8521], ["Hf", 0.4686, 0.3427, 0.704], ["O", 0.4456, 0.734, 0.7281], ["O", 0.1984, 0.4043, 0.767], ["O", 0.2358, 0.1393, 0.8488], ["O", 0.9859, 0.9375, 0.9603], ["Hf", 0.6491, 0.6628, 0.9335], ["O", 0.9549, 0.4437, 0.9573], ["O", 0.2728, 0.8882, 0.8925], ["O", 0.3317, 0.236, 0.6684], ["Si", 0.0946, 0.6661, 0.7496], ["Hf", 0.3872, 0.9893, 0.9304], ["N", 0.8958, 0.4775, 0.8886], ["Hf", 0.3441, 0.0472, 0.8613], ["O", 0.4602, 0.0017, 0.7539], ["O", 0.3688, 0.1528, 0.9593], ["O", 0.8244, 0.367, 0.8365], ["O", 0.6898, 0.4045, 0.7197], ["O", 0.6812, 0.8972, 0.7586], ["Hf", 0.8314, 0.0386, 0.695], ["O", 0.5783, 0.4872, 0.7615], ["O", 0.5325, 0.0007, 0.9606], ["Si", 0.0784, 0.4059, 0.6895], ["O", 0.2002, 0.501, 0.7128], ["Hf", 0.4053, 0.729, 0.8773], ["O", 0.2239, 0.6103, 0.9073], ["O", 0.6949, 0.5126, 0.813], ["O", 0.7848, 0.6591, 0.8606], ["O", 0.7942, 0.7397, 0.778], ["Si", 0.3652, 0.6007, 0.7055], ["Hf", 0.7148, 0.4498, 0.8579], ["O", 0.4442, 0.5157, 0.7169], ["O", 0.0594, 0.098, 0.7809], ["O", 0.5341, 0.8796, 0.85], ["Hf", 0.7676, 0.2972, 0.6974], ["O", 0.402, 0.2076, 0.7879], ["Hf", 0.9264, 0.3815, 0.795], ["O", 0.9731, 0.263, 0.7088], ["Si", 0.0578, 0.8827, 0.9367], ["O", 0.1513, 0.3605, 0.6651], ["O", 0.1915, 0.7262, 0.7177], ["O", 0.0902, 0.9829, 0.907], ["Hf", 0.4843, 0.4009, 0.802], ["O", 0.2486, 0.2485, 0.7227], ["O", 0.8912, 0.209, 0.7655], ["O", 0.5789, 0.5345, 0.67], ["Hf", 0.8294, 0.5067, 0.9308], ["O", 0.5004, 0.3671, 0.8494], ["N", 0.8376, 0.1502, 0.9566], ["Hf", 0.0899, 0.6695, 0.8883], ["O", 0.4374, 0.1559, 0.9038], ["O", 0.3089, 0.9394, 0.8208], ["Hf", 0.9759, 0.8895, 0.7577], ["O", 0.3834, 0.6521, 0.6712], ["O", 0.2261, 0.6871, 0.8545], ["Hf", 0.0667, 0.1377, 0.8268], ["O", 0.1658, 0.5389, 0.808], ["N", 0.976, 0.4783, 0.6771], ["O", 0.7714, 0.8575, 0.9081], ["N", 0.4802, 0.4949, 0.957], ["O", 0.9863, 0.3063, 0.91], ["N", 0.9491, 0.598, 0.7997], ["Hf", 0.5774, 0.6869, 0.7525], ["O", 0.0034, 0.0439, 0.67], ["O", 0.4699, 0.9588, 0.6726], ["O", 0.3338, 0.3574, 0.9098]]}, "definitions": "The barrier for holes is the channel's valence edge less the insulator's, and that for electrons is the insulator's conduction edge less the channel's. By our own rule, the glass's valence edge passes over one filled level for every 20 anions, which in oxides usually puts it 0.2 to 0.7 eV under the highest, and with nitrogen can put it further. Its conduction edge passes over up to as many empty levels that are spread over fewer than ten atoms.", "run_times": ["r²SCAN and HSE06 on the channel's crystal (4 atoms): 11 s on 16 vCPUs (Intel Xeon).", "melt, quench and vibrations of the glass with PET-MAD, 6 runs (102 atoms): 1,653 to 2,771 s each on 4 vCPUs (AMD EPYC).", "r²SCAN relaxation of the glass in the DFT code, 6 runs (102 atoms): 158 to 763 s each on 16 vCPUs (AMD EPYC, Intel Xeon).", "levels of the glass in the DFT code, once with HSE06 and twice with dielectric-dependent PBE0, 6 runs (102 atoms): 410 to 1,127 s each on 16 vCPUs (AMD EPYC, Intel Xeon).", "melt and quench of the insulator on the channel with PET-MAD, 10 runs (287 atoms): 682 to 1,958 s each on 16 vCPUs (AMD EPYC, Intel Xeon).", "r²SCAN relaxation of the stack in the DFT code, 10 runs (377 atoms): 469 to 1,076 s each on 16 vCPUs (AMD EPYC, Intel Xeon)."]}